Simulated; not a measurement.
{"formula": "Rb2AsCl5", "space_group": "I4mm", "property": "relaxed structure and formation energy", "method": {"name": "r²SCAN+rVV10", "program": "dft"}, "notes": ["A learned potential took the relaxation's first steps, and DFT finished it. No distortion of lower symmetry was looked for, except any that an order of spins or orbitals brings, so the crystal may be unstable against one.", "The hull is built from a list of measured and predicted phases of these elements, in the same method. Most of those were relaxed by a learned potential and then loosely by DFT, which in a few left the potential's cell as it was.", "A label such as Cl1 counts that element's sites, in the structure's order.", "The formation energy is relative to bcc Rb, grey As and Cl₂ molecules.", "Our list of phases has no other structure of this formula, so none was compared.", "The gap of a halide in r²SCAN+rVV10 is typically 25 to 35% too narrow, by our tests."], "structure": {"cell": {"a": 7.386, "c": 8.772}, "sites": [["Rb", "4b", 0, 0.5, 0], ["As", "2a", 0, 0, 0.248], ["Cl", "2a", 0, 0, 0.9983], ["Cl", "8c", 0.2388, 0.2388, 0.2498]], "relaxed_in": "r²SCAN+rVV10", "before_relaxation": {"source": "a calculated one from the Open Quantum Materials Database", "space_group": "I4mm", "cell": {"a": 7.603, "c": 8.96}, "sites": [["Rb", "4b", 0, 0.5, 0], ["As", "2a", 0, 0, 0.243], ["Cl", "2a", 0, 0, 0.9952], ["Cl", "8c", 0.2332, 0.2332, 0.2508]]}}, "values": {"formation_energy_eV_per_atom": -1.623, "energy_above_hull_meV_per_atom": 23, "cohesive_energy_eV_per_atom": 3.03, "band_gap_eV": 3.38, "gap_is_direct": false, "least_direct_gap_eV": 3.62, "density_g_per_cm3": 2.94, "volume_Å3_per_atom": 29.91, "magnetic_order": "none", "dimensions_of_bonding": 3, "is_polar": true, "nearest_neighbours_Å": {"As–Cl": 2.19, "Rb–Cl": 3.41}, "neighbours": {"Rb": "10 Cl (8 at 3.41 and 2 at 3.69 Å)", "As": "5 Cl (1 at 2.19 and 4 at 2.49 Å) [AsCl₅ square pyramid]", "Cl1": "1 As at 2.19 Å and 4 Rb at 3.69 Å", "Cl2": "1 As at 2.49 Å and 4 Rb at 3.41 Å"}, "lowest_mixture_of_other_formulas": [{"formula": "Rb3As2Cl9", "space_group": "P-3m1", "share_of_atoms": 0.875, "formation_energy_eV_per_atom": -1.555, "structure_is_from": "OQMD"}, {"formula": "RbCl", "space_group": "Pm-3m", "share_of_atoms": 0.125, "formation_energy_eV_per_atom": -2.282, "structure_is_from": "the Materials Project"}], "energy_above_that_mixture_meV_per_atom": 23}, "notes_on_the_results": {"notes": ["The RbCl in the mixture lies 5 meV per atom below its usual form, which is in space group Fm-3m (COD 9009736).", "The relaxed crystal is itself among the listed phases, one from OQMD.", "No moments survive from a start with parallel spins.", "The band gap is indirect, from the zone-boundary point k = (0.5, 0.5, 0.5) to Γ. The least direct gap lies at the zone-boundary point k = (0.5, 0, 0.5). Here k is in the reciprocal axes of the conventional cell."], "on_the_method": {"known_error": "On compounds with a large volume per atom in our tests, it missed measured formation enthalpies by 0.06 eV per atom and volumes by 1.7% on average. Its competing phases and elements may have used any of our builds. Put on one zero, their energies agreed within 0.13 meV per atom in nine of ten, but about one magnetic run in fifty ended in another state."}}, "run_times": {"relaxation_and_ground_state": ["The learned potential PET-MAD, first guess at the structure, which DFT may not use (8 atoms): 10 s on 4 vCPUs (Intel Xeon).", "r²SCAN+rVV10 single point, 2 runs (8 atoms): 7 s (45 k-points, spin-polarised) and 7 s (192 k-points) on 4 vCPUs.", "r²SCAN+rVV10 relaxation (8 atoms, 45 k-points, 8 steps): 10 s on 4 vCPUs (AMD EPYC 9R45).", "r²SCAN+rVV10 single point with band energies, 2 runs (8 atoms, 45 k-points): 9 s (bands at 18 k-points) and 44 s (bands at 35 k-points) on 4 vCPUs.", "Together these used 5.8 vCPU-minutes."]}}